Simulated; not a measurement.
{"formula": "PbCl2", "space_group": "Pnma", "property": "the formation energy and the cohesive energy", "method": {"name": "the RPA on formation and cohesion, starting from the crystal as relaxed in r²SCAN+rVV10", "program": "VASP 6.6.1", "as_run": ["VASP calculated the energy by the RPA, with exact exchange, on r²SCAN's orbitals, for the structure that r²SCAN+rVV10 relaxed, and moved no atom."], "by_quantity": ["formation energy, cohesive energy: RPA"], "in_general": "Exact exchange plus correlation in the random-phase approximation (RPA), on r²SCAN's orbitals, for the relaxed crystal, its elements and most free atoms, without vibrations. It takes metals and magnets. In our tests it missed 41 measured formation enthalpies by 0.05 eV per atom on average, and r²SCAN by 0.07. Twelve light insulators' cohesive energies were 0.1 to 0.4 eV per atom below the measurements in Goldzak et al. (2022). VASP gives the exchange and correlation energies. In a second check, our DFT code repeats them for the crystal and most elements, but no free atom. Our own scripts combine and extrapolate runs with several cutoffs, k-meshes, boxes and frozen cores.", "caveats": ["The error is judged from the changes with the k-mesh and from tests against a second program. The cohesive energy's error also has an allowance for the free atoms, which is largest, and partly a guess, for an open d shell. Both errors leave out the RPA's own error.", "The RPA's orbitals, r²SCAN's and not PBEsol's, were chosen here partly because they matched measured energies and volumes slightly better, in tests that may have included this crystal."]}, "notes": ["VASP calculated the energy by the RPA, with exact exchange, on r²SCAN's orbitals, for the structure that r²SCAN+rVV10 relaxed, and moved no atom.", "The error is judged from the changes with the k-mesh and from tests against a second program. The cohesive energy's error also has an allowance for the free atoms, which is largest, and partly a guess, for an open d shell. Both errors leave out the RPA's own error. Between two forms of one formula the elements cancel, which usually leaves an error of 0.01 to 0.025 eV per atom. The calculations went as far as 16 k-points for PbCl₂."], "structure": {"cell": {"a": 7.565, "b": 4.52, "c": 9.05}, "sites": [["Pb", "4c", 0.2382, 0.25, 0.0966], ["Cl", "4c", 0.0208, 0.25, 0.8382], ["Cl", "4c", 0.1422, 0.25, 0.4247]], "relaxed_in": "r²SCAN+rVV10", "starting_structure": "a measured one from the Crystallography Open Database"}, "values": {"formation_energy_by_the_RPA_in_eV_per_atom": -1.35, "cohesive_energy_by_the_RPA_in_eV_per_atom": 3.12}, "notes_on_the_results": {"notes": ["Formation energy by the RPA: −1.35 ± 0.03 eV per atom, from fcc Pb (space group Fm-3m) and Cl₂ molecules, whose energies were found beforehand. Solid Pb is as r²SCAN+rVV10 relaxed it.", "r²SCAN+rVV10 itself gives a formation energy of −1.464 eV per atom.", "Cohesive energy by the RPA: 3.12 ± 0.05 eV per atom, from free atoms, without zero-point motion. For comparison, it gives 3.00 for fcc Pb and 1.16 for Cl₂ molecules, in eV per atom.", "r²SCAN+rVV10 itself gives a cohesive energy of 3.37 eV per atom. On the same structure as the RPA, exact exchange alone gives 1.8 eV per atom. All of these leave out spin–orbit coupling, which lowers a free atom of Pb, whose shell is open. That alone would make a measured cohesive energy lower, by up to about 0.50 eV per atom."], "on_the_method": {"uncertainty_of_the_calculation": {"formation energy": "0.03 eV per atom", "cohesive energy": "0.05 eV per atom"}}}, "run_times": {"this_calculation": ["Choice of k-meshes: 2 s on 4 vCPUs (AMD EPYC).", "VASP, r²SCAN ground state, 4 runs (12 atoms): from 26 s (4 k-points) to 3.2 min (432 k-points) on 16 vCPUs, summing to 4.7 min.", "VASP, RPA@r²SCAN total energy with its ground state (12 atoms, 4 k-points, 400 eV cutoff, all bands, 267 eV response cutoff): 68 min on 32 vCPUs (Intel Xeon).", "VASP, EXX@r²SCAN energy with its ground state, 2 runs (12 atoms, 6 k-points): 54 to 69 s each on 16 vCPUs.", "VASP, RPA@r²SCAN total energy at reduced cutoffs with its ground state (12 atoms, 4 k-points, 320 eV cutoff, bands to 220 eV, 150 eV response cutoff): 10 min on 16 vCPUs (Intel Xeon).", "VASP, RPA@r²SCAN total energy at reduced cutoffs with its ground state, 2 runs (12 atoms, 320 eV cutoff, bands to 220 eV, 150 eV response cutoff): 17 min (8 k-points) and 64 min (16 k-points) on 32 vCPUs.", "Together these used 84 vCPU-hours."]}}